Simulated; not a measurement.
{"step": "CH3N(CH)CH2CH2N(CH3)CH3* → CH3N(C)CH2CH2N(CH3)CH3* + H*", "face": "NiAl(110)", "about": "Part of a network of reactions for the thermal atomic layer deposition of NiAl on itself. The slab was cut from the crystal at rev-vdW-DF2's lattice (a = 2.881 Å), and is 6.2 Å thick, with its lowest 50% of atoms held and Al and Ni outermost. In rev-vdW-DF2 it had the lowest surface energy of 8 endings of 5 low-index faces that aren't polar, each in its smallest cell, at chemical potentials midway between those of the film's equilibria with its two neighbouring solids. In rev-vdW-DF2's tests of this slab with Cl, CO and an adatom, a finer k-mesh than the energies' moved an energy of adsorption by up to 0.02 eV (1.2%), a wider cell (where the site was the same) by 0.01 eV (1.1%), and more held layers by 0.04 eV (2.9%), where the percentages are of those energies' mean size.", "method": "Plane-wave PAW DFT in our DFT code. rev-vdW-DF2 made the structures and vibrations, from starts that learned potentials proposed, and r²SCAN+rVV10, optB88-vdW and RPBE are single points on those structures. optB88-vdW is close kin to rev-vdW-DF2, so their agreement shows little, and RPBE has no dispersion, so it binds large fragments too weakly. A star marks what is adsorbed. Each fragment is alone in its cell on a clean face, where a film that grows is crowded and rough. Energies are electronic, with no zero-point energy unless they say so. The slab is Al32Ni32, with its lowest 32 atoms held, in a cell of 0.94 nm² by 25 Å, with a dipole correction. Its k-mesh is 2×2 shifted for structures and 3×3 for energies, which are extrapolated from a Gaussian smearing of 0.2 eV. Each energy had a search for lower electronic states. rev-vdW-DF2's also tested for a magnet, and the other methods have spin only where it found one. Wavenumbers are with the slab held still, so by the reduced mass the stretch of a bond to one of its atoms is too low, by up to about half where that atom is much the lighter. Reactants and products are each at their lowest found, and apart, from runs that aren't among those timed here. Atoms count as bonded within 1.22 times the sum of their covalent radii plus 0.1 Å, and hollows of different stacking aren't told apart.", "search": "The learned potential PET-MAD began 18 scans and 40 guesses with the bonds half made, and refined the lowest, which it also tried at 24 other places. Another learned potential climbed from 32 copies of the lowest tops. DFT tried 3 of the lowest paths, and a lower one may exist. Moves between sites and conformers are taken to be faster than the step. One calculator jumped between all these structures, which is the likely cause of any warning on its trajectory's energy.", "known_errors": ["Against 15 barriers of small molecules on Ru, Rh, Ir and NiAl, derived from measurements (three are those of functionals that match molecular beams, one of them RPBE), the mean absolute error was 0.41 eV (46% of the mean size) in rev-vdW-DF2, 0.50 (55%) in r²SCAN+rVV10, 0.35 (39%) in optB88-vdW and 0.16 (18%) in RPBE. On average rev-vdW-DF2 put the 7 from the gas 0.56 eV (77%) too low, the 5 splittings on the surface 0.29 eV (31%) too low and the 3 recombinations 0.28 eV (22%) too high. In rev-vdW-DF2, 29 differences between them of over 0.2 eV (0.87 on average) were 58% off, and 86% had the right sign. So rev-vdW-DF2 missed our pass mark (0.2 eV and 25%, with differences under 50% off and 85% right in sign). RPBE met it. Trends between faces are barely tested. No measured case had a halogen, a precursor or a large ligand, or was on Mo or a silicide.", "A random 162 steps were searched again on PET-MAD alone, about three times as hard and from another seed. In rev-vdW-DF2 its top was over 0.1 eV lower (about 14% of a typical barrier) in 24, and that much higher in 11. Only 10 of the lower ones were converged saddles that lead to the products, and those were at most 0.5 eV lower.", "As a test of the program alone, VASP made r²SCAN+rVV10 single points on the same structures for 1099 steps of smaller fragments without spin. Its barriers differed from our DFT code's by a mean 0.004 eV (0.6% of their mean size), and by at most 0.03."], "outcome": "The top is a saddle that was converged on DFT's forces, with a negative curvature along its mode. DFT relaxations from its two sides gave the structures before and after it. Those could stop at 0.05 eV/Å, so either may be a shelf and no true minimum.", "top_above_the_reactants_eV": {"rev-vdW-DF2": 0.76, "r²SCAN+rVV10": 0.72, "optB88-vdW": 0.88, "RPBE": 0.54, "range": "0.34 eV, 47% of their mean size (0.16 eV without RPBE)"}, "reaction_energy_eV": {"rev-vdW-DF2": -0.06, "r²SCAN+rVV10": -0.17, "optB88-vdW": 0.05, "RPBE": -0.25, "range": "0.30 eV, 226% of their mean size (0.22 eV without RPBE)", "signs": "differ"}, "rates": {"about": "By transition-state theory, at kT/h over the highest in free energy of the top and the two sides, with no tunnelling, diffusion or count of equivalent paths. Where two fragments meet, a constant is per site, and is to be multiplied by both coverages. The adsorbate's atoms vibrate harmonically on a rigid slab, with imaginary modes and those under 50 cm⁻¹ raised to that, which understates the entropy of what is loosely bound.", "°C": [200, 300, 400], "forward": {"rev-vdW-DF2_zero_point_change_to_the_top_eV": -0.13, "rev-vdW-DF2_prefactor_over_the_top_at_300_°C_per_s": "5.3e+13", "log10_rate_constant_per_s": {"rev-vdW-DF2": [6.9, 8.2, 9.1], "r²SCAN+rVV10": [7.3, 8.5, 9.4], "optB88-vdW": [5.6, 7.1, 8.2], "RPBE": [9.2, 10.1, 10.7], "range": [3.6, 3.0, 2.5], "range_without_RPBE": [1.7, 1.4, 1.2]}}, "backward": {"rev-vdW-DF2_zero_point_change_to_the_top_eV": -0.01, "rev-vdW-DF2_prefactor_over_the_top_at_300_°C_per_s": "6.0e+12", "log10_rate_constant_per_s": {"rev-vdW-DF2": [4.1, 5.6, 6.7], "r²SCAN+rVV10": [3.3, 5.0, 6.2], "optB88-vdW": [4.0, 5.6, 6.7], "RPBE": [4.3, 5.8, 6.9], "range": [1.0, 0.8, 0.7], "range_without_RPBE": [0.8, 0.6, 0.5]}}}, "in_rev-vdW-DF2": {"apart": {"CH3N(CH)CH2CH2N(CH3)CH3*": "C to 2 Al and 1 Ni; N to 1 Al (×2)", "CH3N(C)CH2CH2N(CH3)CH3*": "C to 2 Al and 2 Ni; N to 1 Al", "H*": "H to 1 Al and 2 Ni"}, "along_the_path": {"before": {"eV_against_the_top_on_the_structures_mesh": -0.06, "parting_C1–H2_Å": 1.2, "bonded": "C to 1 Al and 2 Ni; H to 1 Ni; N to 1 Al"}, "top": {"eV_against_the_top_on_the_structures_mesh": 0.0, "parting_C1–H2_Å": 1.47, "bonded": "C to 1 Al and 2 Ni; H to 1 Ni; N to 1 Al"}, "after": {"eV_against_the_top_on_the_structures_mesh": -0.8, "parting_C1–H2_Å": 3.08, "bonded": "C to 2 Al and 2 Ni; H to 1 Al and 2 Ni; N to 1 Al"}}, "at_the_top": {"bonds_to_the_slab_Å": {"C1–Ni(s)": [1.93, 1.97], "C1–Al(s)": [2.22], "H2–Ni(s)": [1.53], "N14–Al(s)": [2.32]}, "own_bonds_Å": {"C1–N3": 1.38, "N3–C4": 1.45, "N3–C8": 1.46, "C8–C11": 1.54, "C11–N14": 1.49, "N14–C15": 1.48, "N14–C19": 1.48}, "bader_charge_e": -0.92, "bader_charges_e": {"C1": -0.37, "N3": -1.04, "C4": 0.33, "C8": 0.34, "C11": 0.29, "N14": -1.06, "C15": 0.29, "C19": 0.28}, "work_function_eV": {"clean": 4.89, "with_it": 3.12}, "d_band_centre_of_the_bonded_atoms_when_clean_eV": -1.53, "largest_move_of_a_slab_atom_Å": 0.33, "wavenumbers_cm-1": "604i 66 72 100 128 132 165 172 199 226 242 273 279 314 346 415 422 467 482 502 531 662 778 826 875 968 1002 1013 1023 1048 1077 1086 1139 1145 1177 1218 1237 1279 1320 1327 1364 1385 1391 1405 1409 1417 1421 1424 1431 1441 1444 1448 1800 2862 2874 2880 2891 2920 2934 2962 2973 2976 2992 3006 3013 3025", "structure_Å": "C1 0.00 0.00 1.17; H2 0.06 -1.46 1.28; N3 -0.03 0.28 2.52; C4 -0.70 -0.63 3.44; H5 -0.10 -1.54 3.63; H6 -1.66 -0.95 3.00; H7 -0.89 -0.12 4.40; C8 1.03 1.12 3.07; H9 1.16 1.95 2.35; H10 0.69 1.53 4.03; C11 2.36 0.35 3.23; H12 2.56 0.17 4.31; H13 2.28 -0.64 2.75; N14 3.55 1.02 2.65; C15 3.70 2.39 3.18; H16 2.90 3.04 2.80; H17 4.65 2.81 2.84; H18 3.68 2.37 4.29; C19 4.74 0.24 3.04; H20 5.64 0.68 2.58; H21 4.84 0.23 4.14; H22 4.64 -0.79 2.67; Al(s) -1.56 1.04 -0.02; Ni(s) -0.82 -1.39 0.03; Ni(s) 1.04 1.03 -0.10; Al(s) 3.48 1.04 0.33"}}, "run_times": ["a search for a fragment's poses with the learned potential PET-MAD (86 atoms): 659 s on 16 vCPUs (Intel Xeon).", "a search for a step's saddles with the learned potential PET-MAD (86 atoms): 450 s on 16 vCPUs (AMD EPYC).", "rev-vdW-DF2 search for a saddle and its ends in our DFT code, with the learned potential PET-MAD choosing the steps (86 atoms): 656 s on 16 vCPUs (Intel Xeon).", "rev-vdW-DF2 relaxation of a slab in our DFT code (64 atoms): 23 s on 16 vCPUs (AMD EPYC).", "rev-vdW-DF2 single point on a slab in our DFT code, with a search for lower electronic states, 3 runs (64 to 86 atoms): 12 to 289 s each on 16 vCPUs (AMD EPYC, Intel Xeon).", "r²SCAN+rVV10 single point on a slab in our DFT code, with a search for lower electronic states, 2 runs (64 to 86 atoms): 68 to 283 s each on 16 vCPUs (AMD EPYC, Intel Xeon).", "optB88-vdW single point on a slab in our DFT code, with a search for lower electronic states, 2 runs (64 to 86 atoms): 25 to 48 s each on 16 vCPUs (AMD EPYC).", "RPBE single point on a slab in our DFT code, with a search for lower electronic states, 2 runs (64 to 86 atoms): 17 to 23 s each on 16 vCPUs (AMD EPYC).", "searches for saddles and their ends with a learned potential, and not DFT (86 atoms): 24 s on one shared H100.", "rev-vdW-DF2 force constants of an adsorbate by finite differences in our DFT code, 4 runs (86 atoms): 276 to 1,884 s each on 16 vCPUs (AMD EPYC, Intel Xeon)."]}